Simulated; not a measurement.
{"formula": "SrPdBi", "space_group": "I4_1md", "property": "Bader charges", "method": {"name": "r²SCAN+rVV10, with Bader's analysis of the density", "program": "our DFT code", "known_error": "In our tests on over 100 crystals, our DFT code's and VASP's mean charges of an element differed by 0.01 e in the median, and by about 0.3 e at most, in perchlorates, where our DFT code's match a calculation with all the electrons."}, "notes": ["A Bader charge is not an oxidation state: in a salt it's usually smaller, and in an alloy it also counts how the atoms share the space.", "Our own script averages the atoms' charges, and gives any maximum of the density on a bond between two like atoms of a non-metal or metalloid to those atoms.", "Electrons between the atoms, as in an electride, count as an atom's unless the density has a maximum there.", "The values leave out spin–orbit coupling."], "caution": "The crystal's structure or ground state is in some doubt; see the notes after the results.", "structure": {"cell": {"a": 4.556, "c": 16.395}, "sites": [["Sr", "4a", 0, 0, 0], ["Pd", "4a", 0, 0, 0.421], ["Bi", "4a", 0, 0, 0.5845]], "relaxed_in": "r²SCAN+rVV10", "starting_structure": "a calculated one from the Alexandria database"}, "values": {"mean_charges_e": {"Sr": 1.43, "Pd": -0.82, "Bi": -0.61}, "mean_basin_volumes_Å3": {"Sr": 20.5, "Pd": 28.7, "Bi": 35.9}}, "ground_state": {"method": "r²SCAN+rVV10", "program": "our DFT code", "energy_above_hull_meV_per_atom": 30, "magnetic_order": "none"}, "notes_on_the_results": {"notes": ["The remaining notes are on the crystal's structure and ground state.", "The crystal lies 30 meV per atom above another structure of this formula, one built by analogy with a form of CaPdBi, in space group Pnma."]}, "run_times": {"this_property": ["Our DFT code, r²SCAN+rVV10 single point with Bader charges (6 atoms, 512 k-points): 25 s on 4 vCPUs (AMD EPYC)."]}}